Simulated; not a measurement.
{"formula": "TlPdBr3", "space_group": "C2/c", "property": "relaxed structure and formation energy", "method": {"name": "r²SCAN+rVV10", "program": "our DFT code"}, "notes": ["The values with spin–orbit coupling rest on a further run, with no atom moved. All the others leave it out. In our tests on six compounds, our DFT code and VASP differed by 0.01 eV per atom on average in the coupling's effect on the formation energy.", "The hull is built from a list of measured and predicted phases of these elements, in the same method. Most of those were relaxed by a learned potential and then loosely by DFT, which in a few left the potential's cell as it was.", "In our tests the cohesive energies of 22 transition metals missed by 0.4 eV per atom on average, and a compound carries its elements' errors in proportion.", "Without spin–orbit coupling, which lowers free atoms of Tl, Pb, Bi and Po, the cohesive energy is too high.", "A label such as Br1 counts that element's sites, in the structure's order.", "Our list of phases has no other structure of this formula, so none was compared."], "caution": "Some of these results are doubtful; see the notes after them.", "structure": {"cell": {"a": 7.201, "b": 11.504, "c": 7.234, "beta": 90.13}, "sites": [["Tl", "4e", 0, 0.3429, 0.25], ["Pd", "4a", 0, 0, 0], ["Br", "4e", 0, 0.8561, 0.25], ["Br", "8f", 0.2202, 0.4123, 0.6331]], "relaxed_in": "r²SCAN+rVV10", "before_relaxation": {"source": "a calculated one from the Alexandria database", "space_group": "P-1", "cell": {"a": 6.707, "b": 7.355, "c": 7.848, "alpha": 91.38, "beta": 96.29, "gamma": 113.34}, "sites": [["Tl", "2i", 0.2394, 0.5905, 0.2707], ["Pd", "1a", 0, 0, 0], ["Pd", "1b", 0, 0, 0.5], ["Br", "2i", 0.1844, 0.7923, 0.9008], ["Br", "2i", 0.1969, 0.342, 0.635], ["Br", "2i", 0.2467, 0.0851, 0.2749]]}}, "values": {"formation_energy_eV_per_atom": -0.602, "energy_above_hull_meV_per_atom": 27, "cohesive_energy_eV_per_atom": 2.85, "band_gap_eV": 0.74, "gap_is_direct": false, "least_direct_gap_eV": 0.99, "density_g_per_cm3": 6.1, "volume_Å3_per_atom": 29.96, "magnetic_order": "none", "formation_energy_with_spin_orbit_eV_per_atom": -0.563, "band_gap_with_spin_orbit_eV": 0.71, "least_direct_gap_with_spin_orbit_eV": 0.96, "dimensions_of_bonding": 3, "is_polar": false, "nearest_neighbours_Å": {"Pd–Br": 2.45, "Tl–Br": 3.29}, "neighbours": {"Tl": "8 Br at 3.29 to 3.66 Å [2 more Br at 4.28 Å]", "Pd": "6 Br (4 at 2.45 and 2 at 3.48 Å) [PdBr₄ square]", "Br1": "2 Pd at 2.45 Å (95° apart) and 2 Tl at 3.60 Å", "Br2": "2 Pd at 2.45 and 3.48 Å and 3 Tl (1 at 3.29, 1 at 3.34 and 1 at 3.66 Å)"}, "shortest_distances_of_other_pairs_Å": {"Pd–Pd": 3.62}, "lowest_mixture_of_other_formulas": [{"formula": "Tl3PdBr5", "space_group": "Pbca", "share_of_atoms": 0.6, "formation_energy_eV_per_atom": -0.781, "structure_is_from": "the Materials Project"}, {"formula": "PdBr2", "space_group": "P2_1/c", "share_of_atoms": 0.4, "formation_energy_eV_per_atom": -0.4, "structure_is_by_analogy": true}], "energy_above_that_mixture_meV_per_atom": 27}, "notes_on_the_results": {"notes": ["DFT reaches this structure both by itself and after a learned potential has taken the relaxation's first steps. No distortion of lower symmetry was looked for, except any that an order of spins or orbitals brings, so the crystal may be unstable against one.", "The crystal's relaxation began in space group P-1 with 10 atoms in the primitive cell, and ended within 0.03 Å of the higher symmetry of space group C2/c.", "Through its 8 Br, Tl shares faces with 2 Pd, edges with 4 Tl and 4 Pd, and corners with 6 Tl and 2 Pd. Through its 6 Br, Pd shares faces with 2 Tl and 2 Pd, edges with 4 Tl, and corners with 2 Tl.", "The formation energy is relative to hcp Tl, fcc Pd (ferromagnetic in r²SCAN+rVV10, unlike the real metal; the moments lower that metal by about 10 meV per Pd atom) and solid Br₂.", "No moments survive from a start with parallel spins.", "The band gap is indirect, from the zone-boundary point k = (0.5, 0.5, 0) to a point near k = (0.2, 1, 0.41). The least direct gap lies at the zone-boundary point k = (0, 1, 0). Here k is in the reciprocal axes of the conventional cell.", "In our tests on compounds of Rh, Ir, Pd, Pt or Au with oxygen or a halogen, so narrow a gap in r²SCAN+rVV10 was typically 45 to 65% narrower than HSE06's, which may itself be too wide."], "on_the_method": {"known_error": "On compounds with a large volume per atom in our tests, it missed measured formation enthalpies by 0.06 eV per atom and volumes by 1.7% on average. Its competing phases and elements may have used any of our builds. Put on one zero, their energies agreed within 0.13 meV per atom in nine of ten, but about one magnetic run in fifty ended in another state."}}, "run_times": {"relaxation_and_ground_state": ["The learned potential PET-MAD, first guess at the structure, which DFT may not use (10 atoms): 13 s on 4 vCPUs (AMD EPYC).", "Our DFT code, r²SCAN+rVV10 single point, 4 runs (10 atoms): from 7 s (36 k-points, spin-polarised) to 17 s (192 k-points) on 16 vCPUs (Intel Xeon), summing to 45 s.", "Our DFT code, r²SCAN+rVV10 single point (10 atoms, 48 k-points): 14 s on 4 vCPUs (Intel Xeon).", "Our DFT code, r²SCAN+rVV10 relaxation, 6 runs (10 atoms): from 7 s (48 k-points, 2 steps) to 15 s (36 k-points, 10 steps) on 16 vCPUs, summing to 56 s.", "Our DFT code, r²SCAN+rVV10 single point with band energies, 3 runs (10 atoms, 90 k-points): from 10 s (bands at 58 k-points) to 14 s (bands at 198 k-points) on 16 vCPUs (Intel Xeon), summing to 35 s.", "Our DFT code, r²SCAN+rVV10+SOC single point with band energies (10 atoms, 48 k-points, bands at 14 k-points): 16 s on 16 vCPUs (Intel Xeon).", "Together these used 42 vCPU-minutes."]}}